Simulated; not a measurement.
{"material": "amorphous C₉₂H₈ at 2.259 g/cm³", "family": "covalent amorphous films", "design": {"base": "C", "second": "H", "second_percent": 8, "third": null, "third_percent": 0, "fourth": null, "fourth_percent": 0, "packing": 68}, "nominal_atomic_percent": {"C": 92.0, "H": 8.0}, "method": "One cell of this glass, which learned potentials quenched from the melt and DFT then relaxed. One cell's values scatter about the glass's. Springs hindered gas molecules from forming while it was hot, and where there is Si they also hinder any O from bonding to C or H. The density is an input. So fast a quench leaves far more dangling bonds than a real film has, and the composition may really crystallise or unmix. VASP then calculated the cells in r²SCAN+rVV10 at one k-point, without spin. A cell counts as relaxed if no force is over 0.15 eV/Å. A learned potential proposes how the ions follow a strain or a field, and directions in which it slides are pinned. That can leave one cell's modulus a fifth too high. The moduli are Voigt's averages, an upper bound. Neighbours are counted within 0.4 Å of the sum of their covalent radii but not across four-membered rings, and their means are over the atoms other than hydrogen. The mean bond length averages each kind of bond's median, and leaves out bonds to hydrogen. The formation energy is from the elements' crystals and molecules, whose runs had their own cutoff and k-meshes, with no correction. The electrons' responses are plain r²SCAN's. The spectrum is of independent electrons on a finer mesh, with the empty bands raised by HSE06's shift. The index is at 633 nm, from ε∞ in a finite field, with that spectrum's dispersion. A defect's absorption can pull a cell's index below √ε∞.", "check_against_measurements": {"summary": "Against measurements on deposited films, at their measured densities, this method's mean error, and its root-mean-square error in a change, were: Young's modulus 15% high and 31% (9 cases, and 4 with no value); index 31% high and 76% (10 cases, and 7 with no value); dielectric constant κ 4% low and 23% (13 cases, and 1 with no value). Over amorphous materials of all sorts, they were 1% high and 2% for 50 bond lengths, and 1% high and 13% for 53 coordination numbers. The index did no better than predicting no change. No formation energy or thermal conductivity was compared.", "properties": {"Young's modulus": {"bar": "missed, with an error in a change of 31%, against a bar of 22% and 143% for predicting no change", "least_change_taken_as_resolved": "37%"}, "dielectric constant κ": {"bar": "missed, with an error in a change of 23%, against a bar of 15% and 40% for predicting no change", "least_change_taken_as_resolved": "27%"}, "mean bond length": {"bar": "missed, with an error in a change of 2.7% among films, against a bar of 2% and 22% for predicting no change", "least_change_taken_as_resolved": "4%"}, "mean coordination number": {"bar": "missed, with an error in a change of 13% (15% among films), against a bar of 10% and 69% for predicting no change", "least_change_taken_as_resolved": "17%"}}, "failed": {"refractive index": "an error in a change of 76%, against a bar of 3.5% and 18% for predicting no change"}}, "atoms_in_the_cell": {"C": 96, "H": 8}, "density_g_per_cm3": 2.259, "youngs_modulus_gpa": 309.017, "mean_coordination": 3.167, "mean_bond_length_angstrom": 1.445, "formation_energy_ev_per_atom": 0.479, "pressure_gpa": -1.57, "bulk_modulus_gpa": 199.189, "shear_modulus_gpa": 124.459, "hse06_gap_between_levels_at_gamma_ev": 0.419, "failures": ["It gave no response to a field. Its gap in r²SCAN is under 0.25 eV, which is too narrow for a finite field."], "structure_from_the_learned_potential": {"cubic_cell_side_angstrom": 9.486, "positions_angstrom": {"C": [[5.723, 1.858, 8.406], [6.167, 6.931, 7.27], [4.856, 8.102, 2.436], [6.881, 7.921, 3.926], [0.936, 3.76, 8.404], [2.93, 4.212, 4.131], [7.934, 8.328, 5.94], [1.537, 7.252, 5.043], [2.849, 6.649, 8.262], [7.864, 8.715, 4.535], [4.582, 7.988, 1.046], [5.833, 7.717, 0.337], [2.501, 6.495, 6.972], [0.849, 8.48, 0.838], [4.552, 1.515, 9.165], [0.542, 4.989, 4.141], [1.034, 0.428, 8.094], [1.124, 4.507, 7.278], [0.243, 7.203, 2.835], [5.748, 5.083, 2.259], [4.492, 1.346, 3.489], [8.563, 4.257, 6.001], [6.12, 2.623, 4.919], [3.521, 5.545, 8.942], [8.935, 4.043, 4.698], [8.852, 8.763, 6.909], [3.307, 8.738, 6.429], [6.363, 6.955, 4.857], [3.763, 8.311, 3.422], [1.852, 2.841, 1.13], [2.33, 1.734, 2.111], [1.739, 2.723, 9.253], [1.008, 5.803, 5.372], [3.629, 4.932, 3.138], [4.941, 5.411, 3.351], [2.154, 5.177, 6.355], [8.682, 0.36, 4.033], [5.888, 1.578, 2.945], [7.926, 7.663, 8.985], [1.399, 1.43, 3.22], [5.368, 5.944, 4.641], [2.458, 7.589, 6.041], [1.179, 8.078, 3.781], [9.351, 7.818, 1.555], [7.125, 4.635, 2.537], [8.888, 8.315, 8.289], [0.193, 5.815, 2.88], [3.305, 8.204, 0.608], [1.637, 4.198, 1.926], [4.653, 1.394, 6.032], [7.928, 3.171, 8.239], [0.327, 4.893, 1.675], [6.886, 2.505, 8.995], [6.906, 2.708, 0.917], [4.745, 5.31, 8.288], [8.848, 4.19, 0.821], [6.818, 7.761, 1.406], [5.144, 5.929, 7.051], [4.609, 1.719, 1.06], [7.718, 3.345, 6.814], [3.74, 5.249, 0.818], [6.861, 7.338, 6.134], [4.036, 0.102, 4.194], [2.186, 8.406, 1.473], [4.666, 5.506, 5.785], [9.063, 2.759, 4.091], [3.1, 7.976, 8.696], [0.45, 0.201, 6.807], [1.021, 0.767, 5.57], [3.399, 4.646, 5.629], [3.365, 0.918, 8.47], [2.963, 4.951, 1.912], [3.686, 1.547, 2.156], [3.351, 9.005, 7.814], [9.039, 3.734, 8.966], [5.154, 5.031, 1.005], [5.893, 1.991, 1.654], [4.653, 2.318, 4.831], [8.094, 7.632, 0.922], [3.984, 0.183, 5.588], [0.871, 2.629, 3.634], [3.48, 3.235, 5.101], [2.097, 1.4, 8.56], [1.54, 3.955, 3.545], [6.504, 7.456, 8.617], [6.234, 8.005, 2.652], [5.74, 5.018, 9.226], [0.506, 8.926, 8.994], [2.375, 8.268, 2.832], [9.474, 5.306, 6.586], [6.797, 1.955, 3.973], [6.571, 2.718, 6.29], [5.616, 1.893, 6.986], [7.648, 3.779, 1.448], [0.713, 0.221, 4.092], [8.198, 1.646, 4.008]], "H": [[7.779, 5.494, 2.688], [0.712, 1.809, 5.556], [2.091, 0.817, 5.683], [6.787, 5.026, 9.006], [3.809, 7.513, 4.163], [2.658, 2.649, 5.492], [9.027, 6.078, 7.206], [7.082, 4.147, 3.504]]}}, "structure_relaxed_by_dft": {"cubic_cell_side_angstrom": 9.486, "positions_angstrom": {"C": [[5.735, 1.851, 8.396], [6.196, 6.901, 7.274], [4.851, 8.102, 2.454], [6.903, 7.903, 3.932], [0.952, 3.759, 8.402], [2.924, 4.205, 4.118], [7.949, 8.334, 5.943], [1.521, 7.255, 5.033], [2.841, 6.645, 8.258], [7.876, 8.712, 4.534], [4.575, 7.937, 1.065], [5.825, 7.69, 0.365], [2.488, 6.508, 6.966], [0.85, 8.506, 0.835], [4.562, 1.499, 9.161], [0.536, 4.996, 4.137], [1.038, 0.438, 8.101], [1.134, 4.536, 7.293], [0.234, 7.204, 2.834], [5.749, 5.068, 2.256], [4.5, 1.347, 3.488], [8.574, 4.254, 6.001], [6.132, 2.696, 4.897], [3.528, 5.542, 8.924], [8.933, 4.051, 4.701], [8.84, 8.796, 6.925], [3.278, 8.759, 6.426], [6.393, 6.93, 4.867], [3.756, 8.316, 3.432], [1.871, 2.839, 1.143], [2.334, 1.725, 2.12], [1.748, 2.725, 9.263], [1.004, 5.799, 5.37], [3.644, 4.917, 3.129], [4.953, 5.397, 3.358], [2.146, 5.188, 6.334], [8.681, 0.368, 4.026], [5.896, 1.57, 2.951], [7.921, 7.664, 8.998], [1.408, 1.431, 3.217], [5.382, 5.925, 4.65], [2.432, 7.607, 6.032], [1.177, 8.072, 3.775], [9.347, 7.815, 1.557], [7.126, 4.634, 2.535], [8.864, 8.352, 8.302], [0.173, 5.815, 2.898], [3.303, 8.182, 0.62], [1.664, 4.193, 1.933], [4.673, 1.395, 6.021], [7.942, 3.165, 8.245], [0.322, 4.866, 1.685], [6.889, 2.5, 8.993], [6.917, 2.682, 0.924], [4.756, 5.329, 8.284], [8.86, 4.165, 0.842], [6.803, 7.735, 1.418], [5.146, 5.932, 7.044], [4.625, 1.68, 1.061], [7.727, 3.351, 6.814], [3.752, 5.252, 0.806], [6.894, 7.324, 6.14], [4.02, 0.115, 4.188], [2.187, 8.429, 1.471], [4.657, 5.512, 5.782], [9.054, 2.772, 4.062], [3.088, 7.972, 8.694], [0.461, 0.22, 6.822], [0.997, 0.802, 5.584], [3.395, 4.64, 5.627], [3.369, 0.915, 8.479], [2.976, 4.95, 1.898], [3.703, 1.543, 2.159], [3.344, 9.009, 7.826], [9.054, 3.699, 8.972], [5.16, 5.004, 0.997], [5.912, 1.96, 1.651], [4.667, 2.327, 4.816], [8.101, 7.604, 0.935], [3.947, 0.204, 5.59], [0.846, 2.649, 3.597], [3.481, 3.235, 5.089], [2.104, 1.404, 8.578], [1.537, 3.966, 3.521], [6.508, 7.4, 8.632], [6.227, 8.011, 2.666], [5.749, 4.986, 9.22], [0.497, 8.954, 9.012], [2.37, 8.271, 2.84], [9.479, 5.314, 6.589], [6.795, 1.975, 3.968], [6.579, 2.758, 6.28], [5.627, 1.899, 6.973], [7.646, 3.757, 1.464], [0.713, 0.235, 4.111], [8.187, 1.651, 3.983]], "H": [[7.776, 5.503, 2.647], [0.567, 1.805, 5.531], [2.054, 0.976, 5.71], [6.795, 4.932, 8.984], [3.801, 7.523, 4.19], [2.657, 2.647, 5.487], [9.008, 6.081, 7.206], [7.098, 4.179, 3.526]]}}, "run_times": ["melt and quenches on learned NEPs in LAMMPS, and an anneal on PET-MAD-S 1.6, 6 runs (103 to 110 atoms): 5,562 to 6,995 s each on 4 vCPUs (AMD EPYC).", "r²SCAN+rVV10 relaxation in VASP, 4 runs (103 to 110 atoms): 268 to 397 s each on 16 vCPUs (AMD EPYC, Intel Xeon).", "a step, with no result, 4 runs: 45 to 112 s each on 16 vCPUs (AMD EPYC).", "r²SCAN+rVV10 elastic constants in VASP, 4 runs (103 to 110 atoms): 643 to 802 s each on 16 vCPUs (AMD EPYC).", "HSE06 levels in VASP, 4 runs (103 to 110 atoms): 55 to 94 s each on 16 vCPUs (AMD EPYC, Intel Xeon).", "r²SCAN optical spectrum in VASP, 4 runs (103 to 110 atoms): 295 to 373 s each on 16 vCPUs (AMD EPYC)."]}